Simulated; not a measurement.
{"formula": "Ga2O3", "space_group": "C2/m", "property": "relaxed structure and ground state", "method": {"name": "r²SCAN+rVV10", "program": "dft", "in_general": "The crystal is relaxed with density functional theory in a plane-wave PAW code, using r²SCAN+rVV10, with spin. That is r²SCAN, a meta-GGA functional, with the nonlocal rVV10 term for dispersion forces. DFT starts from a learned potential's guess (PET-MAD or PET-OMat) where that lies near the starting structure, and from the starting structure too where the guess goes far. A few collinear magnetic orders are tried wherever a moment survives, and the relaxation keeps the starting symmetry unless such an order lowers it. All this is at 0 K, for perfectly ordered crystals, without zero-point energy, spin–orbit coupling or a Hubbard U."}, "values": {"volume_Å3_per_atom": 10.42, "density_g_per_cm3": 5.98, "formation_energy_eV_per_atom": -2.147, "cohesive_energy_eV_per_atom": 5.07, "band_gap_eV": 3.04, "least_direct_gap_eV": 3.08, "magnetic_order": "none"}, "structure": {"cell": {"a": 12.205, "b": 3.033, "c": 5.797, "beta": 103.82}, "sites": [["Ga", "4i", 0.0909, 0, 0.295], ["Ga", "4i", 0.3411, 0, 0.1858], ["O", "4i", 0.1655, 0, 0.6091], ["O", "4i", 0.173, 0, 0.0625], ["O", "4i", 0.4964, 0, 0.7555]], "relaxed_in": "r²SCAN+rVV10", "starting_structure": "a measured one from the Crystallography Open Database", "before_relaxation": {"space_group": "C2/m", "cell": {"a": 12.214, "b": 3.037, "c": 5.798, "beta": 103.83}, "sites": [["Ga", "4i", 0.0905, 0, 0.2946], ["Ga", "4i", 0.3413, 0, 0.186], ["O", "4i", 0.1645, 0, 0.6098], ["O", "4i", 0.1733, 0, 0.0632], ["O", "4i", 0.4959, 0, 0.7566]]}}, "measured": ["Measured at 273 K: a = 12.214 Å, b = 3.037 Å, c = 5.798 Å and β = 103.83° (Åhman et al., Acta Crystallographica C, 1996; COD 2004987). The relaxed volume is 0.2% smaller. In the measured cell, the relaxed fractional coordinates put every atom within 0.02 Å of its measured place."], "notes_on_the_results": {"notes": ["Relaxed Ga₂O₃: space group C2/m, 10 atoms in the primitive cell, 10.42 Å³ per atom, 5.98 g/cm³", "Neighbours: Ga1 has 4 O (1 at 1.83, 2 at 1.84 and 1 at 1.86 Å) [GaO₄ tetrahedron, angles 106 to 120°]. Ga2 has 6 O at 1.93 to 2.07 Å [GaO₆ octahedron, angles 81 to 103°]. O1 has 3 Ga (1 at 1.83 and 2 at 1.94 Å). O2 has 4 Ga (1 at 1.86, 1 at 2.00 and 2 at 2.07 Å). O3 has 3 Ga (2 at 1.84 and 1 at 1.93 Å). The shortest Ga–Ga distance is 3.03 Å.", "Formation energy: −2.147 eV per atom, from α-Ga (space group Cmce) and O₂ molecules.", "Magnetism: no moments survive from a start with parallel spins.", "Band gap (r²SCAN+rVV10): 3.04 eV, indirect, from a point near k = (1, 0.1, −0.5) to Γ. The least direct gap is 3.08 eV, at Γ. Here k is in the reciprocal axes of the conventional cell."]}, "run_times": {"this_calculation": ["r²SCAN+rVV10 single point (10 atoms, 96 k-points, spin-polarised): 20 s on 4 vCPUs (AMD EPYC).", "r²SCAN+rVV10 single point (10 atoms, 405 k-points): 11 s on 16 vCPUs (Intel Xeon).", "r²SCAN+rVV10 relaxation (10 atoms, 96 k-points, 5 steps): 11 s on 16 vCPUs (Intel Xeon).", "r²SCAN+rVV10 single point with band energies (10 atoms, 96 k-points, bands at 179 k-points): 12 s on 16 vCPUs (Intel Xeon).", "r²SCAN+rVV10 single point with band energies, 2 runs (10 atoms, 96 k-points): 11 s (bands at 15 k-points) and 12 s (bands at 34 k-points) on 4 vCPUs (Intel Xeon).", "Together these used 12 vCPU-minutes."]}}